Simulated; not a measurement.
{"formula": "CsTi2Cl7", "space_group": "P2_1/m", "property": "electric field gradients and quadrupole couplings", "method": {"name": "r²SCAN+U+rVV10 (U = 1.4 eV on Ti)", "program": "dft", "known_error": "In our tests on 74 crystals, none a known magnet or with a U, 83 quadrupole couplings lay typically 10% from the measured ones, but small ones can be far off, and in four salts with nearly degenerate d orbitals Fe's Mössbauer splittings were mostly 1.6 to 3 times too large."}, "notes": ["The gradients are for atoms at rest. Vzz is the tensor's principal value of largest size. A coupling is the size of eQVzz/h, for the isotope's tabulated quadrupole moment Q (Stone, IAEA, INDC(NDS)-0833, 2021). A site's number counts its element's sites in the structure's order.", "The gradients are those of the magnetic state, whose order, uneven filling of the orbitals or slight distortion can give a site a gradient or an asymmetry that the structure's symmetry forbids. Where it makes a site's atoms differ, the largest is given. An NQR line leaves out the hyperfine field of that order, which would split it.", "The remaining notes are on the crystal's structure and ground state.", "In our tests on five chlorides and bromides, the gap in r²SCAN with a U was up to 1.5 eV too narrow.", "r²SCAN+U+rVV10 can choose the wrong magnetic order, or give one to a crystal that really has none.", "A U can give moments to a compound with one d electron that really has none, as it does the metal SrVO₃, and VO₂, whose ions really pair."], "caution": "The crystal's structure or ground state is in some doubt; see the notes after the results.", "structure": {"cell": {"a": 6.27, "b": 11.711, "c": 7.209, "beta": 90.96}, "sites": [["Cs", "2e", 0.0585, 0.25, 0.3627], ["Ti", "4f", 0.4054, 0.1102, 0.8546], ["Cl", "2e", 0.1062, 0.25, 0.8644], ["Cl", "2e", 0.5621, 0.25, 0.6363], ["Cl", "2e", 0.5544, 0.25, 0.0891], ["Cl", "4f", 0.2503, 0.004, 0.6264], ["Cl", "4f", 0.2647, 0.5006, 0.1132]], "relaxed_in": "r²SCAN+U+rVV10 (U = 1.4 eV on Ti)", "starting_structure": "a calculated one from the Materials Project"}, "values": {"sites": {"Cs": {"Vzz_1e21_V_per_m2": -1.19, "asymmetry": 0.7, "isotope": "133Cs", "quadrupole_coupling_size_MHz": 0.099, "highest_NQR_line_MHz": 0.02}, "Ti": {"Vzz_1e21_V_per_m2": 6.07, "asymmetry": 0.05, "isotope": "49Ti", "quadrupole_coupling_size_MHz": 36.3, "highest_NQR_line_MHz": 7.77}, "Cl1": {"Vzz_1e21_V_per_m2": -6.93, "asymmetry": 0.12, "Vzz_axis": "along c", "isotope": "35Cl", "quadrupole_coupling_size_MHz": 13.7, "highest_NQR_line_MHz": 6.86}, "Cl2": {"Vzz_1e21_V_per_m2": -7.65, "asymmetry": 0.2, "Vzz_axis": "at 87° to its shortest bond (to Ti)", "isotope": "35Cl", "quadrupole_coupling_size_MHz": 15.1, "highest_NQR_line_MHz": 7.6}, "Cl3": {"Vzz_1e21_V_per_m2": -7.8, "asymmetry": 0.28, "Vzz_axis": "at 90° to its shortest bond (to Ti)", "isotope": "35Cl", "quadrupole_coupling_size_MHz": 15.4, "highest_NQR_line_MHz": 7.8}, "Cl4": {"Vzz_1e21_V_per_m2": 6.06, "asymmetry": 0.25, "Vzz_axis": "towards a neighbouring Ti", "isotope": "35Cl", "quadrupole_coupling_size_MHz": 12.0, "highest_NQR_line_MHz": 6.04}, "Cl5": {"Vzz_1e21_V_per_m2": -6.14, "asymmetry": 0.36, "Vzz_axis": "at 87° to its shortest bond (to Ti)", "isotope": "35Cl", "quadrupole_coupling_size_MHz": 12.1, "highest_NQR_line_MHz": 6.2}}}, "ground_state": {"method": "r²SCAN+U+rVV10", "program": "dft", "energy_above_hull_meV_per_atom": 7, "magnetic_order": "antiferromagnetic"}, "notes_on_the_results": {"notes": ["By Löwdin's projections, Cl1's p orbital along the axis of Vzz holds 1.87 electrons, and the two across it 1.79 each on average; Cl2's p orbital along the axis of Vzz holds 1.89 electrons, and the two across it 1.78 each on average; Cl3's p orbital along the axis of Vzz holds 1.89 electrons, and the two across it 1.79 each on average. These counts move charge from anions to cations, so they compare only between sites with like neighbours, and to about 0.03 electron. In our tests an imbalance of under 0.2 electron followed the gradient poorly.", "The remaining notes are on the crystal's structure and ground state.", "The crystal lies 7 meV per atom above another structure of this formula, a measured one (COD 1540763) in space group P2/c.", "The electrons with a U may settle in several states, and this is the lowest that a search found in this cell."]}, "run_times": {"this_property": ["r²SCAN+U+rVV10 single point with electric field gradients (20 atoms, 72 k-points, spin-polarised): 93 s on 16 vCPUs (AMD EPYC).", "r²SCAN+U+rVV10 single point (20 atoms, 72 k-points, spin-polarised): 96 s on 16 vCPUs (AMD EPYC).", "Together these used 50 vCPU-minutes."]}}